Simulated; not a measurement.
{"property": "migration barrier, by several methods", "host": "In2O3", "host_structure": "bixbyite", "defect": "interstitial C", "charge": 4, "unpaired_electrons": 0, "definition": "The highest point of the lowest path that was found on which the guest can travel without end in at least one direction, counted from the defect's lowest form (a form is a relaxed local minimum), at a fixed charge and spin. As for diffusion in equilibrium, the path needn't pass through that form, though a guest that starts there has to get out of it first. The guest may take a host atom's site while that atom stays beside it (within 3.3 Å for the lowest form, unless the path has a lower one, and about 4.7 Å on the way, or 0.3 Å more in the larger cell). It leaves out the energy to form the defect, and any trapping at others. That path is r²SCAN's, for travel in all three dimensions. A rough first look in r²SCAN tried the charges +4, +2, 0 and −2, and set aside 0 and −2, for which it had no lowest form that held its carriers. This one was taken as the lowest of the rest over part of the gap. It needn't be the stable one at a given Fermi level.", "in_every_method": "The structures are r²SCAN's, in fixed supercells on the host's r²SCAN lattice, and the other methods' values are at those. A method shares the doubts of those that it builds on. There is no zero-point, thermal or spin–orbit term, and the two functionals have no added dispersion term. The values are for supercells with no spin polarisation, and a state with opposite moments on two parts of the defect can be lower. A charged cell has a uniform background, and no correction, which would nearly cancel in a barrier.", "check_against_measurements": "The only measured barriers of interstitials in oxides were of H, Li and He in TiO₂, SnO₂ and In₂O₃. The methods agreed far better with each other than with those. The search can miss a lower form or path, which no later method would mend, and a measured barrier can include trapping or be along a harder direction.", "methods": [{"method": "r²SCAN", "program": "dft", "how": "Plane-wave PAW DFT, on the host's r²SCAN lattice, with the supercell fixed and all atoms free. Forms were relaxed from many starts and joined by climbing-image elastic bands, in r²SCAN at 420 eV, in 80 sites with one mean-value k-point. The search then went on from its low forms and hops in 320 sites with one mean-value k-point. In all it took 118 relaxations and 87 bands in r²SCAN. r²SCAN's barrier is from single points on the deciding structures, at 520 eV with 2×2×2 k-points. Those runs were made earlier, and aren't among the times below.", "known_error": "It missed 5 measured barriers in oxides by 0.42 eV on average (at worst 1.16 too low).", "barrier_eV": 1.75}, {"method": "HSE06", "program": "dft", "how": "r²SCAN's value, plus the change from r²SCAN to HSE06 in self-consistent single points, in 80 sites at 520 eV with one mean-value k-point.", "known_error": "It missed 5 measured barriers in oxides by 0.44 eV on average (at worst 1.17 too low).", "barrier_eV": 1.81}, {"method": "RPA+ on r²SCAN's orbitals", "program": "dft", "how": "r²SCAN's value, plus the change from r²SCAN to exact exchange with random-phase correlation and a local short-range correction, evaluated once on r²SCAN's orbitals. That is for the whole cell of 80 sites at 500 eV, without the cores' correlation, at the one k-point (½, ½, 0).", "known_error": "It missed 5 measured barriers in oxides by 0.47 eV on average (at worst 1.16 too low). Another k-point moved its change by up to 0.24 eV in a test with a small gap, and by 0.03 or less in four others.", "barrier_eV": 1.79, "each_run_with_its_scf": ["21.1 minutes on 32 vCPUs, with 23 GiB", "22.4 minutes on 32 vCPUs, with 23 GiB"]}, {"method": "RPA+ on HSE06's orbitals", "program": "dft", "how": "HSE06's value, plus the change from HSE06 to exact exchange with random-phase correlation and a local short-range correction, evaluated once on HSE06's orbitals. That is for the whole cell of 80 sites at 500 eV, without the cores' correlation, at the one k-point (½, ½, 0).", "known_error": "It missed 5 measured barriers in oxides by 0.47 eV on average (at worst 1.16 too low). Other k-points moved its change by up to 0.05 eV in five hops in Si and Ge.", "barrier_eV": 1.81, "each_run_with_its_scf": ["26.1 minutes on 32 vCPUs, with 29 GiB", "25.3 minutes on 32 vCPUs, with 29 GiB"]}, {"method": "CCSD(T) embedded in RPA+", "program": "dft", "how": "The value in RPA+ on HSE06's orbitals, plus the change when coupled cluster with singles, doubles and perturbative triples replaces it for 92 electrons on and around 1 C, 4 O and 6 In, in the same cell and at the same k-point. It keeps about 8 to 11 virtual natural orbitals for each occupied one, with an MP2 correction for more. The rest of the crystal stays in RPA+.", "known_error": "It missed 5 measured barriers in oxides by 0.46 eV on average (at worst 1.13 too low). A larger region or more virtual orbitals moved it by up to 0.03 eV in five simple closed-shell hops.", "barrier_eV": 1.81, "each_run_with_its_scf_and_rpa": ["128.9 minutes on 60 vCPUs, with 74 GiB", "143.0 minutes on 60 vCPUs, with 74 GiB"]}], "warnings_in_those_runs": {"correlation_precision": "With these settings, the correlated method runs partly below double precision."}, "structures": {"about": "r²SCAN's places in the smaller cell, in Å, of the atoms near the change, at the minimum and then at the saddle, where like atoms are paired by nearness. The saddle needn't lie beside the minimum, so the arrows needn't show a single hop, and an atom's periodic image may be nearer to the guest than the place that is shown. A star marks CCSD(T)'s region.", "unit_cell_ang": [[10.157, 0.0, 0.0], [0.0, 10.157, 0.0], [0.0, 0.0, 10.157]], "supercell_ang": [[0.0, 10.157, 0.0], [10.157, 0.0, 0.0], [0.0, 0.0, -10.157]], "atoms": ["C* 0.00 0.00 0.00 → -0.06 0.66 0.30", "O* -0.50 -1.10 0.45 → -0.75 -0.24 0.97", "O* -0.60 3.16 0.89 → -0.49 2.37 0.80", "O* 0.95 0.58 0.64 → 1.24 0.70 0.66", "O* -0.51 0.53 -1.05 → -0.39 0.70 -1.00", "In* -1.76 2.15 2.45 → -1.79 2.03 2.47", "In* -2.53 -0.44 -0.42 → -2.43 -0.36 -0.37", "In* -1.48 4.72 -0.40 → -1.53 4.78 -0.51", "In* 0.74 4.35 2.18 → 0.78 4.28 2.20", "In* 0.88 -0.81 2.45 → 0.84 -0.75 2.42", "In* 0.94 2.49 -0.58 → 1.13 2.57 -0.75", "In 0.89 -3.05 -0.37 → 0.90 -3.12 -0.39", "O -0.14 0.79 3.32 → -0.14 0.77 3.47", "In -1.84 -3.03 1.91 → -1.85 -3.07 1.91", "O -2.98 1.16 0.93 → -3.15 1.19 0.97", "O 2.14 -1.85 1.02 → 1.99 -1.93 1.00", "O -0.28 3.48 -1.90 → -0.28 3.58 -1.86", "O 2.20 3.54 0.67 → 2.17 3.62 0.67", "O -0.58 3.53 3.71 → -0.59 3.52 3.62", "O -0.21 5.99 1.05 → -0.26 5.77 0.99", "O -3.31 -1.66 1.10 → -3.28 -1.65 1.09", "O -0.66 -1.99 3.30 → -0.65 -2.03 3.26", "O 1.75 -1.63 -1.77 → 1.73 -1.66 -1.79", "O 2.14 1.15 -1.73 → 2.22 1.15 -1.81", "In 3.04 -0.44 -0.46 → 2.93 -0.45 -0.44", "In 0.91 -0.15 -3.07 → 0.88 -0.14 -3.02"]}, "run_times": ["r²SCAN single point, in the DFT code, 2 runs (81 atoms): 9 to 11 s each on 16 vCPUs (AMD EPYC).", "HSE06 single point, in the DFT code, 2 runs (81 atoms): 56 to 58 s each on 16 vCPUs (AMD EPYC).", "RPA+ single point on r²SCAN's orbitals, in the DFT code, 2 runs (81 atoms): 1,265 to 1,345 s each on 32 vCPUs (AMD EPYC).", "RPA+ single point on HSE06's orbitals, in the DFT code, 2 runs (81 atoms): 1,518 to 1,568 s each on 32 vCPUs (AMD EPYC).", "CCSD(T) within RPA+ single point on HSE06's orbitals, in the DFT code, 2 runs (81 atoms): 7,734 to 8,581 s each on 60 vCPUs (Intel Xeon)."]}